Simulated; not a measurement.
{"formula": "Eu", "space_group": "Cmme", "property": "altermagnetism and spin splitting", "method": {"name": "r²SCAN", "program": "dft", "known_error": "Its classing of a given order agreed with a second analysis for all 137 antiferromagnets in our tests, so it is as sure as the calculated order and structure."}, "notes": ["These values belong to the calculated collinear order, which may well not be the real one, and another order would have others.", "The remaining notes are on the crystal's structure and ground state.", "r²SCAN puts Eu's filled 4f levels too high, which narrows the gap of a compound of divalent Eu or closes it, and its volume can be 5% too small.", "r²SCAN can choose the wrong magnetic order in a metal."], "caution": "The crystal's structure or ground state is in some doubt; see the notes after the results.", "structure": {"cell": {"a": 4.588, "b": 6.152, "c": 6.132}, "sites": [["Eu", "4g", 0, 0.25, 0.2346]], "relaxed_in": "r²SCAN", "starting_structure": "a measured one from the Crystallography Open Database"}, "values": {"is_altermagnet": false, "largest_spin_moment_within_a_sphere_μB": 7.28}, "measured": ["Measured on Eu (phase not stated): ordered moment 5.9 μB (for Eu, 4.2 K, neutron diffraction).", "Measured on Eu (bcc, Im-3m): ordered moment 5.9 μB (for Eu, neutron diffraction)."], "ground_state": {"method": "r²SCAN", "program": "dft", "energy_above_hull_meV_per_atom": 0, "magnetic_order": "antiferromagnetic"}, "notes_on_the_results": {"notes": ["In the calculated order, spins are parallel out to 3.84 Å, and opposed in all of the Eu–Eu pairs at 3.98 Å and in none at 4.21 Å. The real crystal's pattern can be another.", "It isn't an altermagnet, since a translation takes one spin's atoms to the other's, which makes the two spins' bands the same at every k-point. None of the orders that were searched is one.", "The remaining notes are on the crystal's structure and ground state.", "Its volume ends 8% smaller than in the measured structure from which it began, which is beyond the usual error.", "The crystal's relaxation began in space group Im-3m with 1 atom in the primitive cell, and didn't keep that symmetry.", "A non-collinear magnetic order, of which none was calculated, is likely to be lower."]}}